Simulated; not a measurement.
{"molecule": "Zr(OtBu)", "what": "How (tert-butoxo)zirconium ionises, takes up an electron and breaks into ions, in the gas", "formula": "C4H9OZr", "ligands": {"OtBu": "tert-butoxo"}, "about": "Each species is calculated as one molecule in vacuum, in its lowest form found. Molecules are chosen to fill series, and some have never been made.", "series": ["The ions of M(OtBu), in the gas", "The ions of ZrX, in the gas", "The ions of ZrClₙ(OtBu), in the gas", "The ions of Zr(OtBu)ₙ, in the gas", "Ions by the loss of OtBu from M(OtBu), in the gas", "Ions by the loss of X from ZrX, in the gas", "Ions by the loss of OtBu from ZrClₙ(OtBu), in the gas", "Ions by the loss of OtBu from Zr(OtBu)ₙ, in the gas"], "method": {"program": "PySCF 2.15.1, with density fitting. Our own code converges most of its orbitals, by direct minimisation, moves the atoms, and does some of its sums in a faster order.", "structures": "Relaxed in ωB97X-D3(BJ) and def2-TZVP (def2-SVP on C and H past 12 atoms), with core potentials beyond Kr, and with diffuse s and p functions for an anion. Differences of its forces gave the harmonic vibrations. Hirshfeld's charges and spins rest on spherical, spin-restricted Hartree–Fock atoms in their ground configurations, with fractional fillings.", "search": "A neutral's shapes, conformers and spins were searched with the learned potential OrbMol-v2, and then with DFT. Each ion was relaxed in its likely spins, first in def2-SVP, from the neutral's structure, from forms that the potential proposed and, with up to 8 atoms, from stretched and bent ones. It's the lowest form that any start reached, even if its bonds changed. Other isomers weren't searched for, and may lie lower.", "energies": "Differences of single points on those structures, with all electrons and scalar relativity (X2C), in x2c-TZVPPall with diffuse s, p and d functions (on H, x2c-TZVPall with a diffuse s). Each electronic state is the lowest found in ωB97X-D3(BJ), and the other methods start from it. Open shells are unrestricted, and so is a singlet where that was found to lower it. The main method is ωB97M-V, whose VV10 term is added after convergence, and B2GP-PLYP is a double hybrid. Each species has the spin that is lowest in ωB97M-V, unless all three other functionals put another lower. PBE0, and r²SCAN more so, tend to spread a hole or an extra electron too widely, which makes such ions too stable. An anion counts only if it holds its electron, in ωB97M-V and at its own structure, since the energy of one that doesn't depends on the basis.", "CCSD(T)": "On BHandHLYP's determinant of the same state, in x2c-QZVPPall with diffuse s to f functions (on H, x2c-TZVPPall with diffuse s and p). The empty orbitals are cut to the natural ones with fillings over about 10⁻⁴, and MP2 adds the rest. The valence is correlated, with the outer core of groups 1 to 12 and the filled d shell of groups 13 and 14. It isn't extrapolated to a complete basis.", "shared_terms": "Every method's value includes the same spin–orbit shift, from two-component X2C with Boettger's screening, in a split-valence basis, with 30% exact and 70% non-collinear Slater exchange, whose spin part is scaled where a transition metal's spin would otherwise change. In tests that scaling itself lowered a state by up to 0.14 eV (2% of an ionisation energy), and which states had it isn't recorded. The shift can also miss much of a degenerate level's lowering, which matters most in small radicals of heavy metals. Adiabatic values and thresholds are for 0 K, with the same unscaled zero-point energies. Vertical ones have none. An affinity is positive where the anion lies below the neutral.", "neutrals_whose_search_was_refined_in_PBE0-D3(BJ)_in_dft": ["OtBu"]}, "checks_against_measurements": ["On 24 measured vertical ionisation energies of transition metals' compounds (d⁰ and d¹⁰ halides and oxides, metallocenes and two carbonyls), ωB97M-V is off by a mean of 0.22 eV (2.3%), which passes the limit of 5% that was set beforehand, as do its trends. It had no case like this one, so this counts as unchecked.", "On 23 measured adiabatic ionisation energies of transition metals' compounds (small oxides, carbonyls, Cp compounds and three monofluorides), ωB97M-V is off by a mean of 0.22 eV (2.9%), which passes the limit of 5% that was set beforehand, as do its trends. It had no case like this one, so this counts as unchecked.", "On 36 measured adiabatic electron affinities of transition metals' compounds (mostly oxides and carbonyls, with only two halides), ωB97M-V is off by a mean of 0.20 eV (9.8%), which passes the limit of 12% that was set beforehand, as do its trends. It had no case like this one, so this counts as unchecked.", "On 14 measured vertical detachment energies (two thirds of them of metal halides' closed-shell anions), ωB97M-V is off by a mean of 0.13 eV (2.7%), but that is too few to judge. It gave no value for 1 more. Its mean signed error is -2.0%, and its largest is 0.22 eV. Its differences between related molecules are 17% off, and 5 of the 5 that are clearly not zero have the right sign. The other methods' mean errors are PBE0-D3(BJ) 11.1% on 14, r²SCAN-D4 15.0% on 14, B2GP-PLYP-D3(BJ) 5.4% on 14, CCSD(T) 1.2% on 14.", "On 16 measured thresholds of dissociative ionisation (of halomethanes, three hydrides and three carbonyls), ωB97M-V is off by a mean of 0.25 eV (2.1%), which passes the limit of 3% that was set beforehand, as do its trends. It had no case like this one, so this counts as unchecked.", "Vertical affinities and the other thresholds have no check of their own."], "check_of_the_search": "120 of these molecules, of up to 25 atoms, were drawn at random and calculated again from other starts, with twice the search. Of 63 main-group ones, 59 kept their ionisation energies and adiabatic affinity within 0.05 eV (about 0.5% of an ionisation energy), and in 1 a value changed by over 0.2 eV or only one search found the ion. Of 57 with a transition metal, 54 kept their ionisation energies and adiabatic affinity within 0.05 eV (about 0.5% of an ionisation energy), and in none a value changed by over 0.2 eV or only one search found the ion.", "check_in_a_second_code": "Psi4 1.11 repeated ωB97M-V's single points for 56 small molecules drawn at random, from its own first guess and with no search for the electronic state. Of 99 adiabatic ionisation energies and affinities, 88 agree within 0.02 eV (about 0.2% of an ionisation energy, or 1% of an affinity), and 9 differ by over 0.1 eV. In 8 of those Psi4's total energies are the higher, as they would be if it stopped in a higher state. The median difference is 0.3 meV. ", "doubts": ["One determinant may give only part of the spin–orbit lowering of the free Zr, so thresholds that produce it may be too high.", "One determinant may give only part of the spin–orbit lowering of the free Zr⁺, so thresholds that produce it may be too high.", "One determinant may give only part of the spin–orbit lowering of the free Zr⁻, so thresholds that produce it may be too high.", "Some of these results are doubtful; see the notes after them."], "ionisation": {"vertical_ionisation_energy": {"eV": {"ωB97M-V": 5.92, "PBE0-D3(BJ)": 5.65, "r²SCAN-D4": 5.62, "B2GP-PLYP-D3(BJ)": 5.78, "CCSD(T)": 6.03}, "agreement": "They agree on its sign, and span 0.41 eV (7% of ωB97M-V's).", "of_which_eV": {"spin–orbit": 0.03}}, "adiabatic_ionisation_energy": {"eV": {"ωB97M-V": 5.86, "PBE0-D3(BJ)": 5.58, "r²SCAN-D4": 5.56, "B2GP-PLYP-D3(BJ)": 5.71, "CCSD(T)": 5.97}, "agreement": "They agree on its sign, and span 0.41 eV (7% of ωB97M-V's).", "of_which_eV": {"zero-point": 0.0, "spin–orbit": 0.03}}, "the_ion's_relaxation_from_the_neutral's_structure_in_ωB97M-V_eV": -0.07, "the_orbital_that_is_emptied_in_ωB97M-V": {"percent_on": {"Zr 5s": 87, "Zr 4d": 9, "beyond the free atoms' filled and partly filled shells": 4}, "rms_radius_Å": 2.1, "without_that_electron_it_is_a": "triplet"}}, "attachment": {"vertical_electron_affinity": {"eV": {"ωB97M-V": 0.18, "PBE0-D3(BJ)": 0.41, "r²SCAN-D4": 0.4, "B2GP-PLYP-D3(BJ)": 0.08, "CCSD(T)": 0.21}, "agreement": "They agree on its sign, and span 0.33 eV (183% of ωB97M-V's).", "of_which_eV": {"spin–orbit": -0.03}}, "adiabatic_electron_affinity": {"eV": {"ωB97M-V": 0.34, "PBE0-D3(BJ)": 0.52, "r²SCAN-D4": 0.51, "B2GP-PLYP-D3(BJ)": 0.21, "CCSD(T)": 0.33}, "agreement": "They agree on its sign, and span 0.31 eV (91% of ωB97M-V's).", "of_which_eV": {"zero-point": 0.04, "spin–orbit": -0.03}}, "anion's_vertical_detachment_energy": {"eV": {"ωB97M-V": 0.47, "PBE0-D3(BJ)": 0.64, "r²SCAN-D4": 0.62, "B2GP-PLYP-D3(BJ)": 0.38, "CCSD(T)": 0.47}, "agreement": "They agree on its sign, and span 0.26 eV (55% of ωB97M-V's).", "of_which_eV": {"spin–orbit": -0.03}}, "the_ion's_relaxation_from_the_neutral's_structure_in_ωB97M-V_eV": -0.12, "the_extra_electron's_orbital_in_the_relaxed_anion_in_ωB97M-V": {"percent_on": {"Zr 4d": 96}, "rms_radius_Å": 1.5, "without_that_electron_it_is_a": "doublet"}}, "breaking": {"a_threshold_is": "The least energy that an electron has to bring, for two parts at rest in their lowest forms. An ion can appear later than that, since no barrier or rate of breaking is calculated, and attachment happens only at the molecule's resonances, which aren't calculated either. A negative threshold means that the step gives out energy. To break a bond into neutrals or an ion pair, an electron usually has to excite the molecule first, which can take several eV more than the energy given. Only the breaks that are listed were calculated, and another, such as one within a ligand or the loss of H2 or HX, may need less.", "breaks": [{"parts": [{"species": "Zr", "name": "zirconium atom", "spins": {"Zr": "triplet", "Zr⁺": "quartet", "Zr⁻": "quartet"}, "in_ωB97M-V_eV": {"adiabatic ionisation energy": 6.56, "adiabatic electron affinity": 0.29}}, {"species": "OtBu", "name": "tert-butoxyl radical", "spins": {"OtBu": "doublet", "OtBu⁺": "singlet", "OtBu⁻": "singlet"}, "in_ωB97M-V_eV": {"adiabatic ionisation energy, to OtBu⁺ (rearranged)": 5.83, "adiabatic electron affinity": 1.78}, "notes": ["OtBu⁺ has 1 stretched or broken C–C bond (2.40 Å) and 1 new C–O contact at a bonding distance (1.47 Å).", "In the search's def2-SVP, the lowest form with the neutral's bonds is a triplet 3.6 eV higher, which may not be a minimum."]}], "thresholds": [{"bond dissociation energy at 0 K": "Zr(OtBu) → Zr + OtBu", "eV": {"ωB97M-V": 4.88, "PBE0-D3(BJ)": 4.86, "r²SCAN-D4": 4.85, "B2GP-PLYP-D3(BJ)": 5.01, "CCSD(T)": 5.12}, "agreement": "They agree on its sign, and span 0.27 eV (6% of ωB97M-V's).", "of_which_eV": {"zero-point": -0.08, "spin–orbit": -0.01}}, {"dissociative ionisation": "e⁻ + Zr(OtBu) → Zr⁺ + OtBu + 2 e⁻", "eV": {"ωB97M-V": 11.44, "PBE0-D3(BJ)": 11.19, "r²SCAN-D4": 11.21, "B2GP-PLYP-D3(BJ)": 11.53, "CCSD(T)": 11.74}, "agreement": "They agree on its sign, and span 0.55 eV (5% of ωB97M-V's).", "of_which_eV": {"zero-point": -0.08, "spin–orbit": 0.02}, "dissociation_energy_of_Zr(OtBu)⁺_into_these_in_ωB97M-V_eV": 5.58}, {"dissociative ionisation": "e⁻ + Zr(OtBu) → Zr + OtBu⁺ (rearranged) + 2 e⁻", "eV": {"ωB97M-V": 10.71, "PBE0-D3(BJ)": 10.77, "r²SCAN-D4": 10.78, "B2GP-PLYP-D3(BJ)": 10.82, "CCSD(T)": 11.04}, "agreement": "They agree on its sign, and span 0.33 eV (3% of ωB97M-V's).", "of_which_eV": {"zero-point": -0.03, "spin–orbit": -0.01}, "dissociation_energy_of_Zr(OtBu)⁺_into_these_in_ωB97M-V_eV": 4.85}, {"dissociative attachment": "e⁻ + Zr(OtBu) → Zr⁻ + OtBu", "eV": {"ωB97M-V": 4.59, "PBE0-D3(BJ)": 4.26, "r²SCAN-D4": 4.18, "B2GP-PLYP-D3(BJ)": 4.82, "CCSD(T)": 4.81}, "agreement": "They agree on its sign, and span 0.64 eV (14% of ωB97M-V's).", "of_which_eV": {"zero-point": -0.08, "spin–orbit": 0.03}, "dissociation_energy_of_Zr(OtBu)⁻_into_these_in_ωB97M-V_eV": 4.93}, {"dissociative attachment": "e⁻ + Zr(OtBu) → Zr + OtBu⁻", "eV": {"ωB97M-V": 3.11, "PBE0-D3(BJ)": 3.2, "r²SCAN-D4": 3.14, "B2GP-PLYP-D3(BJ)": 3.18, "CCSD(T)": 3.23}, "agreement": "They agree on its sign, and span 0.12 eV (4% of ωB97M-V's).", "of_which_eV": {"zero-point": -0.13, "spin–orbit": -0.01}, "dissociation_energy_of_Zr(OtBu)⁻_into_these_in_ωB97M-V_eV": 3.44}, {"ion pair": "e⁻ + Zr(OtBu) → Zr⁺ + OtBu⁻ + e⁻", "eV": {"ωB97M-V": 9.66, "PBE0-D3(BJ)": 9.52, "r²SCAN-D4": 9.5, "B2GP-PLYP-D3(BJ)": 9.7, "CCSD(T)": 9.86}, "agreement": "They agree on its sign, and span 0.36 eV (4% of ωB97M-V's).", "of_which_eV": {"zero-point": -0.13, "spin–orbit": 0.03}}]}], "notes": ["In ωB97M-V the lowest dissociative ionisation here is e⁻ + Zr(OtBu) → Zr + OtBu⁺ (rearranged) + 2 e⁻, at 10.71 eV. It's the lowest in the other methods too.", "Of the thresholds given, the lowest whose ion keeps its own bonds is e⁻ + Zr(OtBu) → Zr⁺ + OtBu + 2 e⁻, at 11.44 eV.", "In ωB97M-V the lowest dissociative attachment here is e⁻ + Zr(OtBu) → Zr + OtBu⁻, at 3.11 eV. It's the lowest in the other methods too."]}, "structures": [{"species": "Zr(OtBu)", "spin": "doublet", "⟨S²⟩_in_ωB97M-V": 0.77, "spins_relaxed": ["doublet", "quartet"], "electronic_energies_of_other_low_spins_over_this_one_eV": {"quartet": {"ωB97M-V": 0.42, "PBE0-D3(BJ)": 0.09, "r²SCAN-D4": 0.08, "B2GP-PLYP-D3(BJ)": 0.47}}, "starts_relaxed": {"by the learned potential": 50, "by DFT": 2}, "in_ωB97X-D3(BJ)": {"parts": [{"part": "Zr", "count": 1, "Hirshfeld_charge_e": 0.12, "Hirshfeld_spin": 1.0}, {"part": "OtBu", "count": 1, "distances_Å": {"Zr–O": 1.855}, "Hirshfeld_charge_e": -0.12, "Hirshfeld_spin": 0.0}], "zero_point_energy_eV": 3.432, "atoms_Å": "Zr 0.000 0.000 0.000; C -1.209 3.054 -2.317; C -2.016 1.861 -1.805; C -3.164 2.314 -0.903; C -2.525 0.998 -2.959; O -1.140 1.053 -1.015; H -0.362 2.707 -2.928; H -1.841 3.711 -2.934; H -0.814 3.639 -1.472; H -3.872 2.943 -1.465; H -3.707 1.441 -0.508; H -2.776 2.897 -0.053; H -3.208 1.576 -3.601; H -1.682 0.645 -3.572; H -3.066 0.122 -2.571"}}, {"species": "Zr(OtBu)⁺", "spin": "triplet", "⟨S²⟩_in_ωB97M-V": 2.0, "spins_relaxed": ["singlet", "triplet"], "electronic_energies_of_other_low_spins_over_this_one_eV": {"singlet": {"ωB97M-V": 0.16, "PBE0-D3(BJ)": 0.23, "r²SCAN-D4": 0.21, "B2GP-PLYP-D3(BJ)": 0.21, "note": "This is a mixture of spins (⟨S²⟩ is 0.96 in ωB97M-V), so the pure singlet's gap may differ much. It's probably about twice as large."}}, "starts_relaxed": {"by the learned potential": 28, "by DFT": 4}, "in_ωB97X-D3(BJ)": {"parts": [{"part": "Zr", "count": 1, "Hirshfeld_charge_e": 0.93, "Hirshfeld_spin": 1.98}, {"part": "OtBu", "count": 1, "distances_Å": {"Zr–O": 1.807}, "Hirshfeld_charge_e": 0.07, "Hirshfeld_spin": 0.02}], "zero_point_energy_eV": 3.436, "atoms_Å": "Zr 0.000 0.000 0.000; C -0.405 2.711 2.897; C 0.422 1.432 2.926; C -0.079 0.438 3.965; C 1.914 1.707 3.054; O 0.231 0.787 1.610; H -0.301 3.237 3.858; H -1.472 2.487 2.745; H -0.059 3.386 2.100; H 0.039 0.867 4.970; H -1.146 0.214 3.813; H 0.497 -0.499 3.923; H 2.117 2.190 4.021; H 2.260 2.381 2.256; H 2.491 0.770 3.012"}}, {"species": "Zr(OtBu)⁻", "spin": "triplet", "⟨S²⟩_in_ωB97M-V": 2.04, "spins_relaxed": ["singlet", "triplet", "quintet"], "electronic_energies_of_other_low_spins_over_this_one_eV": {"singlet": {"ωB97M-V": 0.31, "PBE0-D3(BJ)": 0.26, "r²SCAN-D4": 0.14, "B2GP-PLYP-D3(BJ)": 0.22, "note": "This is a mixture of spins (⟨S²⟩ is 1.03 in ωB97M-V), so the pure singlet's gap may differ much. It's probably about twice as large."}}, "starts_relaxed": {"by the learned potential": 32, "by DFT": 5}, "in_ωB97X-D3(BJ)": {"parts": [{"part": "Zr", "count": 1, "Hirshfeld_charge_e": -0.63, "Hirshfeld_spin": 1.96}, {"part": "OtBu", "count": 1, "distances_Å": {"Zr–O": 1.96}, "Hirshfeld_charge_e": -0.37, "Hirshfeld_spin": 0.04}], "zero_point_energy_eV": 3.397, "atoms_Å": "Zr 0.000 0.000 0.000; C -1.096 3.334 -2.258; C -1.780 1.975 -2.039; C -3.155 2.178 -1.385; C -1.939 1.245 -3.382; O -0.984 1.202 -1.195; H -0.100 3.181 -2.703; H -1.689 3.985 -2.925; H -0.962 3.842 -1.290; H -3.821 2.789 -2.019; H -3.629 1.200 -1.207; H -3.033 2.677 -0.411; H -2.560 1.823 -4.088; H -0.948 1.077 -3.833; H -2.407 0.261 -3.216"}}], "notes_on_the_results": {"doubts": ["In the reference determinant of B2GP-PLYP-D3(BJ), Zr(OtBu) is a mixture of spins (⟨S²⟩ is 0.94, against 0.75 for a pure doublet), which makes B2GP-PLYP-D3(BJ) less sure.", "In the reference determinant of B2GP-PLYP-D3(BJ), Zr(OtBu)⁻ is a mixture of spins (⟨S²⟩ is 2.30, against 2.00 for a pure triplet), which makes B2GP-PLYP-D3(BJ) less sure.", "In the reference determinant of B2GP-PLYP-D3(BJ), Zr(OtBu)⁻ at the neutral's structure is a mixture of spins (⟨S²⟩ is 2.32, against 2.00 for a pure triplet), which makes B2GP-PLYP-D3(BJ) less sure.", "In the reference determinant of B2GP-PLYP-D3(BJ), Zr(OtBu) at the anion's structure is a mixture of spins (⟨S²⟩ is 1.06, against 0.75 for a pure doublet), which makes B2GP-PLYP-D3(BJ) less sure."]}, "run_times": ["search over shapes, conformers and spins, with the learned potential OrbMol-v2 (15 atoms): 50 s on 4 vCPUs (AMD EPYC).", "ωB97X-D3(BJ) relaxations of a neutral species, with its vibrations, and its single points in four functionals and with spin–orbit coupling, and its ions at that structure, its Hartree–Fock orbitals and its dipole in small fields, in PySCF (15 atoms): 1,990 s on 8 vCPUs (AMD EPYC).", "CCSD(T) in a quadruple-zeta basis, in PySCF, 6 runs (15 atoms): 3,467 to 11,118 s each on 16 vCPUs (AMD EPYC, Intel Xeon).", "search over the ions' shapes, conformers and spins, with the learned potential OrbMol-v2, 2 runs (14 to 15 atoms): 74 to 132 s each on 4 vCPUs (AMD EPYC).", "ωB97X-D3(BJ) relaxations of a cation, with its vibrations, and its single points in four functionals and with spin–orbit coupling, in PySCF (15 atoms): 940 s on 8 vCPUs (AMD EPYC).", "ωB97X-D3(BJ) relaxations of an anion, with its vibrations, and its single points in four functionals and with spin–orbit coupling, in PySCF (15 atoms): 1,270 s on 8 vCPUs (Intel Xeon).", "ωB97X-D3(BJ) relaxations of a neutral species, with its vibrations, and its single points in four functionals and with spin–orbit coupling, and its ions at that structure, its Hartree–Fock orbitals and its dipole in small fields, in PySCF, 2 runs (1 to 14 atoms): 118 to 989 s each on 4 vCPUs (AMD EPYC).", "CCSD(T) in a quadruple-zeta basis, in PySCF, 3 runs (1 atoms): 18 to 35 s each on 4 vCPUs (AMD EPYC).", "ωB97X-D3(BJ) relaxations of a cation, with its vibrations, and its single points in four functionals and with spin–orbit coupling, in PySCF, 2 runs (1 to 14 atoms): 58 to 421 s each on 4 vCPUs (AMD EPYC).", "ωB97X-D3(BJ) relaxations of an anion, with its vibrations, and its single points in four functionals and with spin–orbit coupling, in PySCF, 2 runs (1 to 14 atoms): 65 to 438 s each on 4 vCPUs (AMD EPYC).", "CCSD(T) in a quadruple-zeta basis, in PySCF, 6 runs (14 atoms): 158 to 651 s each on 8 vCPUs (AMD EPYC)."]}